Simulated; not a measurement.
{"series": "Ions by the loss of Me from GeMeₙ(CF3), in the gas", "what_changes": "the number of Me ligands, n", "about": "These values are gathered from the members' own records, and the series may have further members that aren't given here. A pair of members is compared in the methods that have both. The methods disagree on it if two put it in opposite orders, each by more than any stated margin, and it's otherwise too close to tell if one is within that margin. Signs are counted likewise. A percentage is null where the mean size is within the margin. Agreement between methods doesn't show that they're right.", "quantities": [{"quantity": "the threshold at 0 K of dissociative attachment, with the electron on what is lost, in eV", "methods_and_checks": ["A threshold is the least energy that an electron has to bring for the parts at rest, with no barrier or resonance calculated, and a negative one means that the step gives out energy. Single points in PySCF, in a triple-zeta basis with diffuse functions (quadruple zeta for CCSD(T)), on ωB97X-D3(BJ) structures, with a shared spin–orbit shift and, unless the value is vertical, zero-point energy. A member may never have been made. Each ion has the lowest form that any start reached. Other isomers weren't searched for, and may lie lower. Thresholds of attachment aren't checked against measurements."], "members": [{"member": "e⁻ + GeMe(CF3) → Ge(CF3) + CH3⁻", "ωB97M-V": 2.78, "PBE0-D3(BJ)": 2.84, "r²SCAN-D4": 2.78, "B2GP-PLYP-D3(BJ)": 2.83, "CCSD(T)": 2.78}, {"member": "e⁻ + GeMe2(CF3) → GeMe(CF3) + CH3⁻", "ωB97M-V": 1.95, "PBE0-D3(BJ)": 2.19, "r²SCAN-D4": 2.19, "B2GP-PLYP-D3(BJ)": 2.09, "CCSD(T)": 2.0}, {"member": "e⁻ + GeMe3(CF3) → GeMe2(CF3) + CH3⁻", "ωB97M-V": 3.43, "PBE0-D3(BJ)": 3.46, "r²SCAN-D4": 3.34, "B2GP-PLYP-D3(BJ)": 3.5}], "agreement": {"margin": 0.05, "all methods": {"on_each_member's_sign": {"agree": 3, "disagree": 0}, "on_each_pair's_order": {"agree": 3, "disagree": 0}}, "PBE0-D3(BJ) against ωB97M-V": {"on_each_member's_sign": {"agree": 3, "disagree": 0}, "on_each_pair's_order": {"agree": 3, "disagree": 0}, "mean_difference": 0.11, "mean_absolute_difference_as_percent_of_the_mean_size": 4.0, "mean_absolute_difference_in_changes_between_members_as_percent_of_their_mean_size": 14.2}, "r²SCAN-D4 against ωB97M-V": {"on_each_member's_sign": {"agree": 3, "disagree": 0}, "on_each_pair's_order": {"agree": 3, "disagree": 0}, "mean_difference": 0.05, "mean_absolute_difference_as_percent_of_the_mean_size": 4.0, "mean_absolute_difference_in_changes_between_members_as_percent_of_their_mean_size": 22.3}, "B2GP-PLYP-D3(BJ) against ωB97M-V": {"on_each_member's_sign": {"agree": 3, "disagree": 0}, "on_each_pair's_order": {"agree": 3, "disagree": 0}, "mean_difference": 0.0867, "mean_absolute_difference_as_percent_of_the_mean_size": 3.2, "mean_absolute_difference_in_changes_between_members_as_percent_of_their_mean_size": 6.1}, "CCSD(T) against ωB97M-V": {"on_each_member's_sign": {"agree": 2, "disagree": 0}, "on_each_pair's_order": {"agree": 1, "disagree": 0}, "mean_difference": 0.025, "mean_absolute_difference_as_percent_of_the_mean_size": 1.1, "mean_absolute_difference_in_changes_between_members_as_percent_of_their_mean_size": 6.0}}}, {"quantity": "the threshold at 0 K of dissociative ionisation, in eV", "methods_and_checks": ["A threshold is the least energy that an electron has to bring for the parts at rest, with no barrier or resonance calculated, and a negative one means that the step gives out energy. Single points in PySCF, in a triple-zeta basis with diffuse functions (quadruple zeta for CCSD(T)), on ωB97X-D3(BJ) structures, with a shared spin–orbit shift and, unless the value is vertical, zero-point energy. A member may never have been made. Each ion has the lowest form that any start reached. Other isomers weren't searched for, and may lie lower. The check that follows covers only the members that are marked as within it. On 16 measured thresholds of dissociative ionisation (of halomethanes, three hydrides and three carbonyls), ωB97M-V is off by a mean of 0.25 eV (2.1%), which passes the limit of 3% that was set beforehand, as do its trends."], "members": [{"member": "e⁻ + GeMe(CF3) → Ge(CF3)⁺ (rearranged) + CH3 + 2 e⁻", "note": "Ge(CF3)⁺ has 1 stretched or broken F–C bond (2.81 Å) and 1 new Ge–F contact at a bonding distance (1.71 Å). So this value isn't comparable with an intact ion's.", "ωB97M-V": 10.02, "PBE0-D3(BJ)": 10.17, "r²SCAN-D4": 10.0, "B2GP-PLYP-D3(BJ)": 10.01, "CCSD(T)": 10.12}, {"member": "e⁻ + GeMe2(CF3) → GeMe(CF3)⁺ + CH3 + 2 e⁻", "ωB97M-V": 10.87, "PBE0-D3(BJ)": 10.81, "r²SCAN-D4": 10.72, "B2GP-PLYP-D3(BJ)": 10.9, "CCSD(T)": 11.05}, {"member": "e⁻ + GeMe3(CF3) → GeMe2(CF3)⁺ + CH3 + 2 e⁻", "ωB97M-V": 10.7, "PBE0-D3(BJ)": 10.59, "r²SCAN-D4": 10.5, "B2GP-PLYP-D3(BJ)": 10.68}], "agreement": {"margin": 0.05, "all methods": {"on_each_member's_sign": {"agree": 3, "disagree": 0}, "on_each_pair's_order": {"agree": 3, "disagree": 0}}, "PBE0-D3(BJ) against ωB97M-V": {"on_each_member's_sign": {"agree": 3, "disagree": 0}, "on_each_pair's_order": {"agree": 3, "disagree": 0}, "mean_difference": -0.00667, "mean_absolute_difference_as_percent_of_the_mean_size": 1.0, "mean_absolute_difference_in_changes_between_members_as_percent_of_their_mean_size": 30.6}, "r²SCAN-D4 against ωB97M-V": {"on_each_member's_sign": {"agree": 3, "disagree": 0}, "on_each_pair's_order": {"agree": 3, "disagree": 0}, "mean_difference": -0.123, "mean_absolute_difference_as_percent_of_the_mean_size": 1.2, "mean_absolute_difference_in_changes_between_members_as_percent_of_their_mean_size": 21.2}, "B2GP-PLYP-D3(BJ) against ωB97M-V": {"on_each_member's_sign": {"agree": 3, "disagree": 0}, "on_each_pair's_order": {"agree": 3, "disagree": 0}, "mean_difference": 0.0, "mean_absolute_difference_as_percent_of_the_mean_size": 0.2, "mean_absolute_difference_in_changes_between_members_as_percent_of_their_mean_size": 5.9}, "CCSD(T) against ωB97M-V": {"on_each_member's_sign": {"agree": 2, "disagree": 0}, "on_each_pair's_order": {"agree": 1, "disagree": 0}, "mean_difference": 0.14, "mean_absolute_difference_as_percent_of_the_mean_size": 1.3, "mean_absolute_difference_in_changes_between_members_as_percent_of_their_mean_size": 9.4}}}, {"quantity": "the threshold at 0 K of dissociative attachment, with the electron on what remains, in eV", "methods_and_checks": ["A threshold is the least energy that an electron has to bring for the parts at rest, with no barrier or resonance calculated, and a negative one means that the step gives out energy. Single points in PySCF, in a triple-zeta basis with diffuse functions (quadruple zeta for CCSD(T)), on ωB97X-D3(BJ) structures, with a shared spin–orbit shift and, unless the value is vertical, zero-point energy. A member may never have been made. Each ion has the lowest form that any start reached. Other isomers weren't searched for, and may lie lower. Thresholds of attachment aren't checked against measurements."], "members": [{"member": "e⁻ + GeMe(CF3) → Ge(CF3)⁻ + CH3", "ωB97M-V": 1.15, "PBE0-D3(BJ)": 0.98, "r²SCAN-D4": 0.73, "B2GP-PLYP-D3(BJ)": 1.06, "CCSD(T)": 1.04}, {"member": "e⁻ + GeMe2(CF3) → GeMe(CF3)⁻ + CH3", "ωB97M-V": 0.66, "PBE0-D3(BJ)": 0.7, "r²SCAN-D4": 0.52, "B2GP-PLYP-D3(BJ)": 0.67, "CCSD(T)": 0.64}, {"member": "e⁻ + GeMe3(CF3) → GeMe2(CF3)⁻ + CH3", "ωB97M-V": 1.4, "PBE0-D3(BJ)": 1.47, "r²SCAN-D4": 1.26, "B2GP-PLYP-D3(BJ)": 1.44}], "agreement": {"margin": 0.05, "all methods": {"on_each_member's_sign": {"agree": 3, "disagree": 0}, "on_each_pair's_order": {"agree": 3, "disagree": 0}}, "PBE0-D3(BJ) against ωB97M-V": {"on_each_member's_sign": {"agree": 3, "disagree": 0}, "on_each_pair's_order": {"agree": 3, "disagree": 0}, "mean_difference": -0.02, "mean_absolute_difference_as_percent_of_the_mean_size": 8.7, "mean_absolute_difference_in_changes_between_members_as_percent_of_their_mean_size": 32.4}, "r²SCAN-D4 against ωB97M-V": {"on_each_member's_sign": {"agree": 3, "disagree": 0}, "on_each_pair's_order": {"agree": 3, "disagree": 0}, "mean_difference": -0.233, "mean_absolute_difference_as_percent_of_the_mean_size": 21.8, "mean_absolute_difference_in_changes_between_members_as_percent_of_their_mean_size": 37.8}, "B2GP-PLYP-D3(BJ) against ωB97M-V": {"on_each_member's_sign": {"agree": 3, "disagree": 0}, "on_each_pair's_order": {"agree": 3, "disagree": 0}, "mean_difference": -0.0133, "mean_absolute_difference_as_percent_of_the_mean_size": 4.4, "mean_absolute_difference_in_changes_between_members_as_percent_of_their_mean_size": 17.6}, "CCSD(T) against ωB97M-V": {"on_each_member's_sign": {"agree": 2, "disagree": 0}, "on_each_pair's_order": {"agree": 1, "disagree": 0}, "mean_difference": -0.065, "mean_absolute_difference_as_percent_of_the_mean_size": 7.2, "mean_absolute_difference_in_changes_between_members_as_percent_of_their_mean_size": 18.4}}}]}